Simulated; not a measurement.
{"formula": "Y2PdPt3Al2", "space_group": "P3m1", "property": "phonon-limited electrical resistivity", "method": {"name": "Harmonic phonons and their coupling to the electrons by linear response in PBEsol, with spin–orbit coupling, and then the Boltzmann equation, whose result our own script scales to the converged plasma energy", "program": "dft", "known_error": "In our tests on 16 heavy metals it gave 0.6 to 1.3 times the measured resistivities, and typically 0.85 times."}, "notes": ["Pd and Pt are ordered here on sites with like surroundings, over which a real sample may mix them at random. The resistivity is the ordered model's. Scattering by disorder is left out, and can far outweigh the phonons', so the disordered alloy's may be many times higher.", "The mesh of phonons stands for a supercell 12 Å wide. The electrons' smearing of 0.4 eV, with which the phonons were calculated, can hide a weak charge-density wave. For the sums over the Fermi surface, the phonons and their coupling were interpolated onto a much denser mesh.", "The resistivity that is given without an axis is the inverse of the conductivity's mean over directions, the mean free path is a mean too, and the plasma energy a root mean square.", "The wire is a square one along the best of three directions at right angles, whose walls scatter every electron diffusely. Wires in other directions may differ: in our two tests on cubic metals, they gave up to 7% more in NiAl, and about twice as much in ReO₃.", "In our tests on 19 superconductors, which were without spin–orbit coupling, λ in PBEsol missed the value inferred from experiment by a factor of 1.4 on average.", "It's in PBEsol since we don't run r²SCAN's linear response with spin–orbit coupling."], "caution": "Some of these results are doubtful; see the notes after them.", "structure": {"cell": {"a": 4.319, "c": 9.242}, "sites": [["Y", "1a", 0, 0, 0], ["Y", "1b", "1/3", "2/3", 0.4973], ["Pd", "1a", 0, 0, 0.6671], ["Pt", "1a", 0, 0, 0.3325], ["Pt", "1b", "1/3", "2/3", 0.1688], ["Pt", "1b", "1/3", "2/3", 0.8254], ["Al", "1c", "2/3", "1/3", 0.2501], ["Al", "1c", "2/3", "1/3", 0.7565]], "relaxed_in": "r²SCAN", "starting_structure": "a calculated one from the Open Quantum Materials Database"}, "values": {"resistivity_300K_microohm_cm": 22, "resistivity_by_axis_300K_microohm_cm": {"a": 18, "c": 37}, "resistivity_rise_300K_percent_per_K": 0.36, "resistivity_77K_microohm_cm": 3.8, "resistivity_of_8nm_wire_along_best_of_three_axes_300K_microohm_cm": 32, "current_weighted_mean_free_path_300K_nm": 7.7, "drude_lifetime_300K_fs": 12, "electronic_thermal_conductivity_by_wiedemann_franz_300K_W_per_m_K": 33, "plasma_energy_eV": 4.3, "plasma_energy_by_axis_eV": {"a": 4.7, "c": 3.2}, "root_mean_square_fermi_speed_1e6_m_per_s": 0.49, "states_of_both_spins_at_fermi_level_per_eV_per_atom": 0.53, "electron_phonon_coupling_lambda": 0.35, "transport_electron_phonon_coupling": 0.38, "phonon_energy_below_which_half_of_the_transport_coupling_lies_meV": 14, "phonon_energy_below_which_half_of_the_resistivity_at_77K_lies_meV": 11}, "ground_state": {"method": "r²SCAN", "program": "dft", "energy_above_hull_meV_per_atom": 15, "magnetic_order": "none"}, "notes_on_the_results": {"notes": ["The values aren't for the structure given, but for the one to which it relaxes again in PBEsol without spin–orbit coupling, where its volume is 2.2% smaller.", "The density of states is averaged over much less than 0.1 eV, and a mean over that range differs from it.", "In μΩ cm, the resistivity is 1207 times the transport coupling, λ_tr, over the square of the plasma energy in eV, times 0.96 for how fully 300 K excites the phonons, and times 0.93 for the rest: the current favours the states that scatter least, and the bands change within kT of the Fermi level. The rise with temperature and the value at 77 K are by Ziman's formula, which at 77 K lay 10 to 80% above the full Boltzmann equation in our tests.", "The mean free path isn't scaled to the converged plasma energy, and its convergence with the mesh for the Fermi surface wasn't checked. With an eighth of the points on the mesh for the Fermi surface, the resistivity comes out within 1%, and the wire's differs by under 1%. The density of states on the mesh for the Fermi surface is 4% above the converged one, so λ is probably about as much too high. The figure that is given for the states at the Fermi level is the converged one, and not the mesh's. The phonons' own mesh wasn't refined. The phonons were calculated directly at none of the wavevectors that would double the primitive cell, so an instability there could be missed."]}, "run_times": {"this_property": ["PBEsol single point, 2 runs (8 atoms): 7 s (81 k-points) and 31 s (882 k-points) on 4 vCPUs (Intel Xeon).", "PBEsol relaxation (8 atoms, 300 k-points, 5 steps): 23 s on 4 vCPUs (Intel Xeon).", "PBEsol+SOC DFPT electron–phonon coupling with its ground state, Boltzmann resistivity and Eliashberg equations (8 atoms, 243 k-points, 9-point q-mesh, 4,608-point fine k- and q-mesh): 78 min on 60 vCPUs (Intel Xeon).", "Together these used 78 vCPU-hours."]}}